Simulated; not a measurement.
{"title": "Co-reactant's ligand exchange, on α-cristobalite SiO₂(101) with 4.9 single silanols per nm²: first TaCl₅ binds at O–H and loses Cl as HCl; and in this step H₂ replaces the grafted group's Cl with H, releasing HCl", "sort": "co-reactant's ligand exchange", "process": "Steps of this sort occur in a co-reactant's half-cycle of atomic layer deposition. These molecules and this surface are one of many combinations that were calculated for comparison, and need not be a working process.", "equation": "O–TaCl₄* + H₂ → O–TaHCl₃* + HCl", "notation": "A star marks what is bound to the surface. The atoms before a grafted atom count the surface's hydrogens that its ligands have taken, and it may be bonded to more.", "surface": "α-cristobalite SiO₂(101) with 4.9 single silanols per nm², carrying the product of O–H* + TaCl₅ → O–TaCl₄* + HCl. Its Ta atom is bonded to one O and one OH of the face's own", "molecules": ["TaCl₅, tantalum pentachloride", "H₂, hydrogen", "HCl, hydrogen chloride"], "series": [{"series": "on α-cristobalite SiO₂(101) with 4.9 single silanols per nm²: first MCl₅ binds at O–H and loses Cl as HCl; and in this step H₂ replaces the grafted group's Cl with H, releasing HCl", "what_changes": "the central atom M", "here": "Ta"}, {"series": "on α-cristobalite SiO₂(101) with 4.9 single silanols per nm²: first TaL₅ binds at O–H and loses L as HL; and in this step H₂ replaces the grafted group's L with H, releasing HL", "what_changes": "the ligand L", "here": "Cl"}, {"series": "on α-cristobalite SiO₂(101) with 4.9 single silanols per nm²: first TaCl₅ binds at O–H and loses Cl as HCl; and in this step HY replaces the grafted group's Cl with Y, releasing HCl", "what_changes": "the molecule HY", "here": "H₂"}], "method": {"slab": "The slab was cut from the bulk crystal, with two sheets of tetrahedra. Its lowest layers are held at the bulk's places, and their cut bonds are capped with H. Its top was annealed with the learned potential PET-MAD-S 1.6, and r²SCAN+rVV10 then chose among several forms. The cell has r²SCAN+rVV10's own lattice constants. For this record DFT relaxed all but the 40 held atoms of the slab's 116 (TaSi₃₂H₁₅O₆₄Cl₄), in a periodic cell of 12.86 by 12.86 Å at 99° (1.63 nm²) that is 27.5 Å high. Any DFT that went into making the slab beforehand, as for its lattice constants, was done in our DFT code, another plane-wave PAW code.", "dft": "Plane-wave PAW DFT in VASP 6.6.1, with a cutoff of 500 eV, the Γ point alone, Gaussian smearing of 0.01 eV and a dipole correction. Each gas is one molecule in a box, at the same cutoff. The PAW datasets are VASP's Cl_h, H_GW, O_GW_new, Si and Ta_sv_GW, whose projectors are applied in real space on slabs. Structures were converged on r²SCAN+rVV10's own forces, to 0.03 eV/Å unless a doubt says otherwise, by our optimiser, in which a learned potential only chooses the next point. Each energy is then a single point from a fresh start, with its total moment held at a whole number. Where a closed shell on a slab had orbitals that polarise easily, or a narrow gap, a start with opposed moments was tried too, and a triplet if that won, if the gap was narrow or, in r²SCAN+rVV10, if one atom had filled and empty levels close together. A molecule with a small gap was tried at other total moments. Other methods began from r²SCAN+rVV10's moments, and on a slab kept an open shell's total. The lowest state is given, and that search can miss a lower one. The values in HSE06-D3(BJ), rev-vdW-DF2 and RPBE are such single points on r²SCAN+rVV10's structures, and not those methods' own minima or saddles. RPBE has no dispersion term, so can put a state that dispersion binds, as it does a large adsorbed molecule, far too high. Short launches in RPBE start each run, seed its spins, and print the charges of r²SCAN+rVV10's orbitals, which they then hold still. Their energies and forces, of which VASP can warn, aren't used.", "search": "Paths were searched with the potential PET-MAD (PET-MAD-S 1.6, learned from r²SCAN without spin), with D3(BJ) added. From 4 choices of reacting atoms it relaxed 224 poses with the bonds half made, tried to climb from 33 of them to saddles, and drove the bonds from 20 other starts, and found 52 paths, repeats included. A second learned potential made 156 further searches for saddles and relaxed 200 poses of the adsorbed gas. The path that is given began as the second potential's proposal. 9 of the lowest paths were then tried in DFT. The record gives one that runs downhill from the gas if there is one, and otherwise the lowest, preferring those without side reactions. Each saddle has a negative curvature in DFT, and was followed down on both sides. A lower path, or another reaction altogether, may exist. Any barrier between the gas and the path's start wasn't searched for in DFT.", "clusters": "A value “on a cluster” is the slab's in HSE06-D3(BJ), plus the named method's less HSE06-D3(BJ)'s on H7Cl4O2SiTa, which is cut from each structure around the reacting atoms, with H on its 4 cut bonds. A gas is its own cluster. Those runs are PySCF's, all-electron and scalar-relativistic (X2C), with density fitting and no counterpoise correction. The functionals are in x2c-TZVPPall with added diffuse functions, and the VV10 and rVV10 terms are evaluated on densities that were converged without them. Whatever the cluster leaves out, such as most of a molecule's binding by dispersion, stays the hybrid's. As a test of the cut, the change from r²SCAN+rVV10 to HSE06-D3(BJ) in the barrier differs by 0.03 eV between cluster and slab, or 2% of that value. In six other cases, ωB97M-V's values on a cluster lay a mean 0.07 eV (6%) from its values on the whole slab in our DFT code, mostly binding more, and 0.19 eV (25%) for one adsorption.", "zero_point_terms": "They are harmonic, from the vibrations of 10 atoms at and around the reacting bonds, with all the others held. Each is for r²SCAN+rVV10's own states, and needn't suit a method whose value is between others. DFT's are from central differences of 0.03 Å, which soften the turning of an X–H, so that a free H₂'s or HF's reads up to about 200i cm⁻¹. "}, "known_errors": ["This sort of step missed our check against measurements. Against 4 measured apparent activation energies, of silanes with silica's OH and of water with Al–CH₃, with zero-point terms added, r²SCAN+rVV10 was off by 0.27 eV on average (31% of their mean size), and too low in 2. On the same structures the error was 0.26 eV (30%) in HSE06-D3(BJ), 0.28 eV (33%) in rev-vdW-DF2, 0.48 eV (56%) in RPBE. Of 5 differences over 0.3 eV between those cases, r²SCAN+rVV10 had the right sign in 3, and was off by 0.45 eV (55%) on average. One reference was measured in supercritical CO₂, and one is our slope through two measured rates. No barrier of a metal precursor, or on a nitride, was checked. As a rough test of energies, one molecule's ligand exchanges in r²SCAN+rVV10 released this share of a whole cycle's measured heat, which includes the film's condensation: 72% for Al₂O₃. These checks, and any counts of repeated searches, are from calculations in our DFT code, another code. On our DFT code's structures for 81 cases, VASP's barriers and energies differed from that code's by a mean 0.016 eV in r²SCAN+rVV10 (1.4% of their mean size), by 0.009 eV or less in HSE06-D3(BJ) and RPBE (under 1%), and by 0.031 eV in rev-vdW-DF2 (3%). In the 38 quickest of 64 cases that were repeated whole, r²SCAN+rVV10's values differed by a median 0.013 eV (1%). But three of those searches ended with another path or site, and had values up to fourfold, or 1.5 eV, apart.", "In 97 random steps of this kind, searched with one potential, a second search with twice the tries found a path more than 0.1 eV lower, or one with no barrier, in 16, where barriers averaged 0.9 eV. Three slower ones hadn't ended, and neither search can find a mechanism that wasn't among its routes.", "In our DFT code, a finer k-mesh moved barriers and reaction energies by under 0.01 eV on average (under 1%), and by 0.17 eV at most.", "Energies are electronic ones, extrapolated to no smearing, with no zero-point, thermal or entropy terms and no spin–orbit coupling. They hold for this slab and coverage, and the slab's size wasn't varied for this case."], "reacting_bonds": {"site_and_mechanism": "at the grafted Ta, with the molecule's hydrogen going straight to the Cl", "bonds_to_form": ["H118–Cl114", "Ta112–H117"], "bonds_to_break": ["H117–H118"], "bonds_free_to_break_or_stay": ["Ta112–Cl114"]}, "outcome": "One saddle was found on the path. The path's largest rise is from the adsorbed complex to the products apart.", "values": [{"quantity": "barrier", "definition": "The energy of the saddle less that of the adsorbed complex. The path itself starts 0.19 eV above the latter, and no barrier between those two was calculated.", "eV": {"r²SCAN+rVV10": 1.36, "HSE06-D3(BJ)": 1.22, "rev-vdW-DF2": 1.36, "RPBE": 1.16, "ωB97M-V on a cluster": 1.39}, "agreement": "The slab's 3 methods with dispersion span 0.14 eV, or 10% of r²SCAN+rVV10's value.", "zero_point_term_to_add_eV": {"r²SCAN+rVV10": 0.05}}, {"quantity": "saddle's energy from the gas", "definition": "The energy of the saddle less that of the reactants apart. It's negative where the saddle lies below the gas's level.", "eV": {"r²SCAN+rVV10": 1.27, "HSE06-D3(BJ)": 1.1, "rev-vdW-DF2": 1.27, "RPBE": 1.13, "ωB97M-V on a cluster": 1.29}, "agreement": "The slab's 3 methods with dispersion agree on the sign, and span 0.17 eV, or 13% of r²SCAN+rVV10's value. RPBE, without dispersion, has the same sign as r²SCAN+rVV10.", "zero_point_term_to_add_eV": {"r²SCAN+rVV10": 0.09}}, {"quantity": "reverse barrier", "definition": "The energy of the saddle less that of the path's end.", "eV": {"r²SCAN+rVV10": 0.1, "HSE06-D3(BJ)": 0.23, "rev-vdW-DF2": 0.1, "RPBE": 0.28, "ωB97M-V on a cluster": 0.34}, "agreement": "The slab's 3 methods with dispersion span 0.13 eV.", "zero_point_term_to_add_eV": {"r²SCAN+rVV10": -0.01}}, {"quantity": "largest rise", "definition": "Each method's own largest rise from one state to a later one, between the reactants and the products, among the states that it calculated. In r²SCAN+rVV10 it's from the adsorbed complex to the products apart.", "eV": {"r²SCAN+rVV10": 1.56, "HSE06-D3(BJ)": 1.29, "rev-vdW-DF2": 1.51, "RPBE": 1.16, "ωB97M-V on a cluster": 1.39}, "agreement": "The slab's 3 methods with dispersion span 0.27 eV, or 17% of r²SCAN+rVV10's value.", "zero_point_term_to_add_eV": {"r²SCAN+rVV10": 0.02}}, {"quantity": "adsorption energy", "definition": "The energy of the adsorbed complex less that of the reactants apart. It's negative where the gas binds, before it reacts. Only places near the reacting sites were searched.", "eV": {"r²SCAN+rVV10": -0.08, "HSE06-D3(BJ)": -0.12, "rev-vdW-DF2": -0.1, "RPBE": -0.04, "ωB97M-V on a cluster": -0.1}, "agreement": "The slab's 3 methods with dispersion agree on the sign, and span 0.04 eV. RPBE, without dispersion, has the same sign as r²SCAN+rVV10.", "zero_point_term_to_add_eV": {"r²SCAN+rVV10": 0.04}}, {"quantity": "reaction energy", "definition": "The energy of the products apart less that of the reactants apart. It's negative where the step releases energy. The surface after was relaxed from this path's end, and may not be in its lowest form.", "eV": {"r²SCAN+rVV10": 1.47, "HSE06-D3(BJ)": 1.17, "rev-vdW-DF2": 1.42, "RPBE": 0.72, "ωB97M-V on a cluster": 1.23}, "agreement": "The slab's 3 methods with dispersion agree on the sign, and span 0.30 eV, or 20% of r²SCAN+rVV10's value. RPBE, without dispersion, has the same sign as r²SCAN+rVV10.", "zero_point_term_to_add_eV": {"r²SCAN+rVV10": 0.06}}, {"quantity": "reaction energy to the lowest product found", "definition": "The same equation's energy, to the lowest product of a separate search over sites and conformers, which a learned potential proposed and DFT relaxed. No path to that product was calculated. This case's series take this value. Its route or site, before it relaxed: at the grafted Ta, with the molecule's hydrogen going straight to the Cl. In it Ta112 is bonded to H117, O98, Cl113, Cl116, Cl115 and O104; H117 is bonded to Ta112. It's the lower of the two in r²SCAN+rVV10, but in RPBE the product of the plain reaction energy lies lower.", "eV": {"r²SCAN+rVV10": 1.29, "HSE06-D3(BJ)": 1.1, "rev-vdW-DF2": 1.27, "RPBE": 0.83}, "agreement": "The slab's 3 methods with dispersion agree on the sign, and span 0.19 eV, or 15% of r²SCAN+rVV10's value. RPBE, without dispersion, has the same sign as r²SCAN+rVV10."}, {"quantity": "reaction energy before anything leaves", "definition": "The energy of the path's end less that of the reactants apart.", "eV": {"r²SCAN+rVV10": 1.18, "HSE06-D3(BJ)": 0.88, "rev-vdW-DF2": 1.17, "RPBE": 0.85, "ωB97M-V on a cluster": 0.95}, "agreement": "The slab's 3 methods with dispersion agree on the sign, and span 0.30 eV, or 25% of r²SCAN+rVV10's value. RPBE, without dispersion, has the same sign as r²SCAN+rVV10.", "zero_point_term_to_add_eV": {"r²SCAN+rVV10": 0.09}}, {"quantity": "desorption energy of what leaves", "definition": "The energy of the products apart less that of the path's end. It includes the surface's relaxation afterwards, and no barrier to it was searched for.", "eV": {"r²SCAN+rVV10": 0.3, "HSE06-D3(BJ)": 0.3, "rev-vdW-DF2": 0.25, "RPBE": -0.12, "ωB97M-V on a cluster": 0.29}, "agreement": "The slab's 3 methods with dispersion agree on the sign, and span 0.05 eV, or 17% of r²SCAN+rVV10's value. RPBE, without dispersion, has the opposite sign to r²SCAN+rVV10.", "zero_point_term_to_add_eV": {"r²SCAN+rVV10": -0.04}}], "rate_constants": {"about": "log₁₀ of rates in s⁻¹ over one saddle at one site, by harmonic transition-state theory. Each takes its method's energies, and r²SCAN+rVV10's quantum vibrations of the atoms that the zero-point terms cover, with those under 50 cm⁻¹ raised to that. The spread is that of the methods with dispersion. It isn't the whole error, since tunnelling, other paths, anharmonic motion and the other atoms' entropy are left out. None is given where a barrier is too low for the theory, or from a molecule that the method binds by under 3kT. They haven't been checked against measurements, and aren't rates of growth or etching.", "tables": [{"of": "From the gas over the saddle. It's for a free site and an ideal gas at 1 Torr, and holds while adsorbed molecules mostly desorb again. None is given where they would mostly fill the site. The products lie above this saddle, so the whole step can be far slower.", "rates": [{"celsius": 100, "log10_per_second": {"r²SCAN+rVV10": -13.0, "HSE06-D3(BJ)": -10.7, "rev-vdW-DF2": -12.9, "RPBE": -11.0, "ωB97M-V on a cluster": -13.2}, "spread_in_decades": 2.5}, {"celsius": 200, "log10_per_second": {"r²SCAN+rVV10": -9.2, "HSE06-D3(BJ)": -7.4, "rev-vdW-DF2": -9.2, "RPBE": -7.7, "ωB97M-V on a cluster": -9.4}, "spread_in_decades": 2.0}, {"celsius": 300, "log10_per_second": {"r²SCAN+rVV10": -6.8, "HSE06-D3(BJ)": -5.3, "rev-vdW-DF2": -6.8, "RPBE": -5.5, "ωB97M-V on a cluster": -6.9}, "spread_in_decades": 1.6}, {"celsius": 400, "log10_per_second": {"r²SCAN+rVV10": -5.1, "HSE06-D3(BJ)": -3.8, "rev-vdW-DF2": -5.1, "RPBE": -4.0, "ωB97M-V on a cluster": -5.2}, "spread_in_decades": 1.4}]}, {"of": "Backwards from the path's end over the saddle. The molecule can desorb instead, so this doesn't rank gases by how readily they react.", "rates": [{"celsius": 100, "log10_per_second": {"r²SCAN+rVV10": 10.1, "HSE06-D3(BJ)": 8.3, "rev-vdW-DF2": 10.0, "RPBE": null, "ωB97M-V on a cluster": 6.8}, "spread_in_decades": 3.3}, {"celsius": 200, "log10_per_second": {"r²SCAN+rVV10": 10.2, "HSE06-D3(BJ)": 8.8, "rev-vdW-DF2": 10.1, "RPBE": null, "ωB97M-V on a cluster": 7.6}, "spread_in_decades": 2.6}, {"celsius": 300, "log10_per_second": {"r²SCAN+rVV10": 10.3, "HSE06-D3(BJ)": 9.1, "rev-vdW-DF2": 10.2, "RPBE": null, "ωB97M-V on a cluster": 8.2}, "spread_in_decades": 2.1}, {"celsius": 400, "log10_per_second": {"r²SCAN+rVV10": 10.3, "HSE06-D3(BJ)": 9.4, "rev-vdW-DF2": 10.3, "RPBE": null, "ωB97M-V on a cluster": 8.5}, "spread_in_decades": 1.8}]}]}, "notes": ["HSE06-D3(BJ)'s exact exchange is on VASP's coarser grid (PRECFOCK = Fast). "], "states": {"about": "All of these are r²SCAN+rVV10's, unless a key names another method. An atom's number is its place in the cell, and a bonded neighbour is any atom within about 1.3 times the sum of the covalent radii, which at a saddle can be a mere contact. Energies count from the surface before the step, with any arriving gas far away. An imaginary wavenumber is from DFT's curvature along a direction that the optimiser's model gave, so its size is roughly a lower limit. Stiff vibrations are the harmonic ones above 1300 cm⁻¹, of the atoms around the reacting bonds alone. A slab's gap and edges are those of the whole thin slab at its k-points, surface states and underside included, so they aren't the material's own. Where a molecule has no bound empty level, its LUMO is a state of its box. The dipole is the whole cell's, and is positive where its positive end is on top. Bader's charges are from VASP's smooth valence density, in basins that critic2 found, and in tests lay up to 0.23 e from those of our DFT code (about 6% of Si's, and 10% of H's). ", "in_order": [{"state": "the surface before the step", "is": "a minimum", "lengths_Å": {"Ta112–Cl114": 2.37}, "stiff_vibrations_per_cm": [3506], "bonded_neighbours_Å": {"Ta112": "O98 1.90, O104 2.34, Cl113 2.26, Cl116 2.33, Cl115 2.35, Cl114 2.37", "Cl114": "Ta112 2.37"}, "bader_charges_e": {"Ta112": 2.68, "Cl114": -0.57}, "gap_eV": {"r²SCAN+rVV10": 3.35, "HSE06-D3(BJ)": 4.25}, "band_edges_from_the_vacuum_eV": {"r²SCAN+rVV10": {"highest_filled": -7.97, "lowest_empty": -4.62}, "HSE06-D3(BJ)": {"highest_filled": -8.6, "lowest_empty": -4.35}}, "dipole_e_Å": -0.39}, {"state": "the arriving gas", "is": "a molecule of H₂", "lengths_Å": {"H117–H118": 0.74}, "stiff_vibrations_per_cm": [4388], "bonded_neighbours_Å": {"H117": "H118 0.74", "H118": "H117 0.74"}, "bader_charges_e": {"H117": 0.0, "H118": 0.0}, "homo_lumo_gap_eV": {"r²SCAN+rVV10": 10.86, "HSE06-D3(BJ)": 11.46}}, {"state": "the adsorbed complex", "is": "a minimum off the path, the lowest that was found with the gas whole, which may lie at another site", "energy_eV": -0.08, "lengths_Å": {"H117–H118": 0.75, "H117–Cl114": 3.25, "H117–Si84": 3.45}, "stiff_vibrations_per_cm": [3685, 4350], "bonded_neighbours_Å": {"Si84": "O79 1.61, O88 1.62, O107 1.62, O60 1.63", "Cl114": "Ta112 2.37", "H117": "H118 0.75", "H118": "H117 0.75"}, "bader_charges_e": {"Si84": 3.24, "Cl114": -0.57, "H117": 0.0, "H118": 0.0, "sum over the atoms from the gas": 0.0}, "gap_eV": {"r²SCAN+rVV10": 3.41, "HSE06-D3(BJ)": 4.32}, "dipole_e_Å": -0.3}, {"state": "the path's start", "is": "a minimum", "energy_eV": 0.11, "lengths_Å": {"H118–Cl114": 2.75, "Ta112–H117": 2.44, "H117–H118": 0.76, "Ta112–Cl114": 2.32}, "other_bonds_since_the_reactants": "O104–Ta112 parted"}, {"state": "the saddle", "is": "a saddle", "energy_eV": 1.27, "lengths_Å": {"H118–Cl114": 1.37, "Ta112–H117": 1.81, "H117–H118": 1.28, "Ta112–Cl114": 2.99}, "angles_deg": {"H117–H118–Cl114": 154, "Ta112–Cl114–H118": 50, "H118–H117–Ta112": 97, "Cl114–Ta112–H117": 59}, "stiff_vibrations_per_cm": [1540, 1999, 3768], "bonded_neighbours_Å": {"Ta112": "H117 1.81, O98 1.86, Cl115 2.27, Cl116 2.30, Cl113 2.32, Cl114 2.99", "Cl114": "H118 1.37, Ta112 2.99", "H117": "Ta112 1.81", "H118": "Cl114 1.37"}, "bader_charges_e": {"Ta112": 2.54, "Cl114": -0.4, "H117": -0.38, "H118": 0.33}, "gap_eV": {"r²SCAN+rVV10": 3.62, "HSE06-D3(BJ)": 4.47}, "dipole_e_Å": 0.0, "other_bonds_since_the_reactants": "O104–Ta112 parted"}, {"state": "the path's end", "is": "a minimum", "energy_eV": 1.18, "lengths_Å": {"H118–Cl114": 1.28, "Ta112–H117": 1.72, "H117–H118": 2.93, "Ta112–Cl114": 4.13}, "stiff_vibrations_per_cm": [1986, 2900, 3779], "bonded_neighbours_Å": {"Ta112": "H117 1.72, O98 1.85, Cl115 2.28, Cl116 2.29, Cl113 2.34", "Cl114": "H118 1.28", "H117": "Ta112 1.72", "H118": "Cl114 1.28"}, "bader_charges_e": {"Ta112": 2.47, "Cl114": -0.32, "H117": -0.31, "H118": 0.33}, "gap_eV": {"r²SCAN+rVV10": 3.71, "HSE06-D3(BJ)": 4.61}, "dipole_e_Å": -0.12, "other_bonds_since_the_reactants": "O104–Ta112 parted"}, {"state": "the surface after the step", "is": "a minimum", "lengths_Å": {"Ta112–H117": 1.73}, "stiff_vibrations_per_cm": [1962, 3777], "bonded_neighbours_Å": {"Ta112": "H117 1.73, O98 1.84, Cl115 2.29, Cl116 2.30, Cl113 2.33", "H117": "Ta112 1.73"}, "bader_charges_e": {"Ta112": 2.47, "H117": -0.32}, "gap_eV": {"r²SCAN+rVV10": 3.74, "HSE06-D3(BJ)": 4.63}, "band_edges_from_the_vacuum_eV": {"r²SCAN+rVV10": {"highest_filled": -7.64, "lowest_empty": -3.89}, "HSE06-D3(BJ)": {"highest_filled": -8.22, "lowest_empty": -3.59}}, "dipole_e_Å": -0.17, "other_bonds_since_the_reactants": "O104–Ta112 parted"}, {"state": "the leaving gas", "is": "a molecule of HCl", "lengths_Å": {"H118–Cl114": 1.28}, "stiff_vibrations_per_cm": [2972], "bonded_neighbours_Å": {"Cl114": "H118 1.28", "H118": "Cl114 1.28"}, "bader_charges_e": {"Cl114": -0.29, "H118": 0.29}, "homo_lumo_gap_eV": {"r²SCAN+rVV10": 7.8, "HSE06-D3(BJ)": 8.31}}]}, "structures": {"about": "Positions in Å of the reacting groups and the atoms that hold them, with the vacuum along +z. The slab is periodic in its plane, so two bonded atoms may be printed a cell apart. The minima and saddles are r²SCAN+rVV10's.", "the path's start": "O98 1.22 11.17 13.82; Ta112 0.98 10.93 15.61; Cl113 -0.89 12.29 16.00; Cl114 -0.47 9.11 15.58; Cl115 2.30 12.65 16.49; Cl116 2.72 9.46 16.05; H117 0.89 10.88 18.05; H118 0.44 10.30 17.89", "the saddle": "O98 1.26 11.19 13.86; Ta112 1.24 11.17 15.72; Cl113 -0.75 12.33 16.01; Cl114 -0.60 8.91 15.08; Cl115 2.57 12.84 16.49; Cl116 2.78 9.49 16.02; H117 0.46 10.23 17.04; H118 -0.19 9.41 16.29", "the path's end": "O98 1.27 11.11 13.89; Ta112 1.39 11.34 15.72; Cl113 -0.73 12.32 15.91; Cl114 -1.40 8.30 15.42; Cl115 2.54 13.04 16.71; Cl116 2.92 9.68 16.08; H117 0.51 10.24 16.71; H118 -1.80 9.47 15.09"}, "run_times": ["search for the lowest product with the learned potential PET-MAD and D3(BJ), 2 runs (118 atoms): 209 to 374 s each on 16 vCPUs (Intel Xeon).", "first guesses at the step's saddles with the learned potential PET-MAD and D3(BJ), 2 runs (118 atoms): 357 to 595 s each on 16 vCPUs (AMD EPYC, Intel Xeon).", "relaxations with a learned potential, and not DFT, 3 runs (116 to 118 atoms): 24 to 45 s each on one shared H100.", "checks of the proposed structures with the learned potential PET-MAD and D3(BJ), 3 runs (118 atoms): 30 to 150 s each on 8 vCPUs (AMD EPYC, Intel Xeon).", "search for the step's paths with the learned potential PET-MAD and D3(BJ) (118 atoms): 4,827 s on 16 vCPUs (AMD EPYC).", "searches for saddles and their ends with a learned potential, and not DFT, 3 runs (118 atoms): 14 to 85 s each on one shared H100.", "single points of a molecule or a capped cluster in HSE06-D3(BJ), ωB97M-V, r²SCAN+rVV10, in a triple-zeta basis, in PySCF, 7 runs (2 to 15 atoms): 5 to 230 s each on 8 vCPUs (AMD EPYC, Intel Xeon)."]}